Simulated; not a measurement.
{"formula": "V2CAs", "space_group": "P6_3/mmc", "property": "formation and cohesive energy", "units": {"formation energy": "eV per atom", "cohesive energy": "eV per atom"}, "notes": ["These energies are for 0 K, without zero-point motion, and without spin–orbit coupling unless their method names it.", "The starting structure is a calculated one from the Materials Project, with 8 atoms in the primitive cell.", "A method without structure_from relaxed the crystal itself. Its time sums all of its runs on this crystal, with any search of magnetic orders. A method with structure_from starts from that ground state, whose runs its time leaves out, and so does one with relaxed_again_from, which then relaxes the crystal by its own method. Runs on elements and free atoms, which many crystals share, are mostly left out too. Machines differ, so like runs' times can differ severalfold. K-points are counted before symmetry."], "calculated": {"the local density approximation": [{"method": "LDA", "program": "our DFT code", "notes": ["Its PAW files were made for PBE, and in tests two programs' LDA formation energies typically differed by 0.01 eV per atom, and by 0.02 in oxides."], "values": {"formation energy": -0.646}, "magnetic_order": "none", "vCPU_hours": 0.14, "longest_run": "Our DFT code, LDA single point with band energies (8 atoms, 676 k-points, bands at 204 k-points): 24 s on 4 vCPUs (AMD EPYC)"}], "GGAs": [{"method": "BLYP", "program": "our DFT code", "values": {"formation energy": -0.421}, "magnetic_order": "none", "vCPU_hours": 0.15, "longest_run": "Our DFT code, BLYP single point (16 atoms, 216 k-points, spin-polarised, light settings): 24 s on 4 vCPUs (AMD EPYC)"}, {"method": "PBE", "program": "our DFT code", "values": {"formation energy": -0.545}, "magnetic_order": "none", "vCPU_hours": 0.14, "longest_run": "Our DFT code, PBE single point (16 atoms, 216 k-points, spin-polarised, light settings): 18 s on 4 vCPUs (AMD EPYC)"}, {"method": "PBEsol", "program": "our DFT code", "values": {"formation energy": -0.626}, "magnetic_order": "none", "vCPU_hours": 0.13, "longest_run": "Our DFT code, PBEsol single point (16 atoms, 288 k-points, spin-polarised, light settings): 14 s on 4 vCPUs (AMD EPYC)"}, {"method": "revPBE", "program": "our DFT code", "values": {"formation energy": -0.5}, "magnetic_order": "none", "vCPU_hours": 0.15, "longest_run": "Our DFT code, revPBE single point with band energies (8 atoms, 676 k-points, bands at 204 k-points): 26 s on 4 vCPUs (AMD EPYC)"}, {"method": "RPBE", "program": "our DFT code", "values": {"formation energy": -0.486}, "magnetic_order": "none", "vCPU_hours": 0.13, "longest_run": "Our DFT code, RPBE single point (16 atoms, 216 k-points, spin-polarised, light settings): 25 s on 4 vCPUs (AMD EPYC)"}], "GGAs with dispersion forces": [{"method": "BEEF-vdW", "program": "VASP 6.6.1", "values": {"formation energy": -0.488}, "magnetic_order": "none"}, {"method": "optB86b-vdW", "program": "VASP 6.6.1", "values": {"formation energy": -0.607}, "magnetic_order": "none"}, {"method": "optB88-vdW", "program": "VASP 6.6.1", "values": {"formation energy": -0.572}, "magnetic_order": "none"}, {"method": "PBE+D3", "program": "our DFT code", "values": {"formation energy": -0.598}, "magnetic_order": "none", "vCPU_hours": 0.16, "longest_run": "Our DFT code, PBE+D3 single point (16 atoms, 288 k-points, spin-polarised, light settings): 30 s on 4 vCPUs (AMD EPYC)"}, {"method": "rev-vdW-DF2", "program": "VASP 6.6.1", "values": {"formation energy": -0.595}, "magnetic_order": "none"}, {"method": "revPBE+D3", "program": "our DFT code", "values": {"formation energy": -0.627}, "magnetic_order": "none", "vCPU_hours": 0.14, "longest_run": "Our DFT code, revPBE+D3 single point (16 atoms, 288 k-points, spin-polarised, light settings): 14 s on 4 vCPUs (AMD EPYC)"}, {"method": "rVV10", "program": "VASP 6.6.1", "values": {"formation energy": -0.439}, "magnetic_order": "none"}, {"method": "vdW-DF-cx", "program": "VASP 6.6.1", "values": {"formation energy": -0.638}, "magnetic_order": "none"}, {"method": "vdW-DF2", "program": "VASP 6.6.1", "values": {"formation energy": -0.337}, "magnetic_order": "none"}, {"method": "vdW-DF3-opt2", "program": "VASP 6.6.1", "values": {"formation energy": -0.6}, "magnetic_order": "none"}], "meta-GGAs": [{"method": "LAK", "program": "VASP 6.6.1", "values": {"formation energy": -0.468}, "magnetic_order": "none", "notes_on_the_results": {"notes": ["Its formation energy is from bcc V (space group Im-3m, antiferromagnetic in LAK, unlike the real metal), graphite (space group P6_3/mmc) and grey As (space group R-3m)."]}}, {"method": "MS2", "program": "VASP 6.6.1", "values": {"formation energy": -0.584}, "magnetic_order": "none"}, {"method": "OFR2", "program": "VASP 6.6.1", "notes": ["In our tests this functional took one or more elements, which it isn't run on, to energies that seem too low by over 0.1 eV per atom. A compound could do the same."], "values": {"formation energy": -0.635}, "magnetic_order": "none"}, {"method": "revTPSS", "program": "VASP 6.6.1", "notes": ["In our tests this functional took one or more elements, which it isn't run on, to energies that seem too low by over 0.1 eV per atom. A compound could do the same."], "values": {"formation energy": -0.639}, "magnetic_order": "none"}, {"method": "r²SCAN", "program": "our DFT code", "values": {"formation energy": -0.62, "cohesive energy": 5.58}, "magnetic_order": "none", "vCPU_hours": 0.22, "longest_run": "Our DFT code, r²SCAN single point with band energies (8 atoms, 676 k-points, bands at 204 k-points): 16 s on 4 vCPUs (AMD EPYC)", "notes_on_the_results": {"notes": ["Its formation energy is from bcc V (space group Im-3m), graphite (space group P6_3/mmc) and black As (space group Cmce, not its usual form)."]}}, {"method": "r²SCAN", "program": "VASP 6.6.1", "values": {"formation energy": -0.624, "cohesive energy": 5.56}, "magnetic_order": "none", "notes_on_the_results": {"notes": ["Its formation energy is from bcc V (space group Im-3m), graphite (space group P6_3/mmc) and black As (space group Cmce, not its usual form)."]}}, {"method": "r²SCAN+D3", "program": "our DFT code", "values": {"formation energy": -0.649}, "magnetic_order": "none", "vCPU_hours": 0.22, "longest_run": "Our DFT code, r²SCAN+D3 relaxation (8 atoms, 576 k-points, 5 steps): 17 s on 4 vCPUs (AMD EPYC)"}, {"method": "r²SCAN+D4", "program": "our DFT code", "values": {"formation energy": -0.654}, "magnetic_order": "none", "vCPU_hours": 0.23, "longest_run": "Our DFT code, r²SCAN+D4 single point with band energies (8 atoms, 676 k-points, bands at 204 k-points): 28 s on 4 vCPUs (AMD EPYC)"}, {"method": "r²SCAN+rVV10", "program": "our DFT code", "values": {"formation energy": -0.649, "cohesive energy": 5.81}, "magnetic_order": "none", "vCPU_hours": 0.22, "longest_run": "Our DFT code, r²SCAN+rVV10 single point (8 atoms, 484 k-points, spin-polarised, light settings): 14 s on 4 vCPUs (AMD EPYC)"}, {"method": "SCAN", "program": "VASP 6.6.1", "values": {"formation energy": -0.607}, "magnetic_order": "none", "notes_on_the_results": {"notes": ["Its formation energy is from bcc V (space group Im-3m, ferromagnetic in SCAN, unlike the real metal), graphite (space group P6_3/mmc) and grey As (space group R-3m)."]}}], "hybrid functionals": [{"method": "HSE06", "program": "our DFT code", "values": {"formation energy": -0.638}, "magnetic_order": "none", "vCPU_hours": 2.1, "longest_run": "Our DFT code, HSE06 relaxation (8 atoms, 192 k-points, 5 steps): 3.4 min on 16 vCPUs (Intel Xeon)", "notes_on_the_results": {"notes": ["Its formation energy is from bcc V (space group Im-3m, ferromagnetic in the lowest state that our search found in HSE06, unlike the real metal; the moments lower it by about 35 meV per atom), graphite (space group P6_3/mmc) and grey As (space group R-3m)."]}}, {"method": "HSE06+D3", "program": "our DFT code", "values": {"formation energy": -0.712}, "magnetic_order": "none", "vCPU_hours": 1.9, "longest_run": "Our DFT code, HSE06+D3 relaxation (8 atoms, 192 k-points, 5 steps): 3.5 min on 16 vCPUs (Intel Xeon)", "notes_on_the_results": {"notes": ["Its formation energy is from bcc V (space group Im-3m, ferromagnetic in the lowest state that our search found in HSE06+D3, unlike the real metal; the moments lower it by about 35 meV per atom), graphite (space group P6_3/mmc) and grey As (space group R-3m)."]}}, {"method": "HSEsol", "program": "our DFT code", "values": {"formation energy": -0.704}, "magnetic_order": "none", "vCPU_hours": 1.3, "longest_run": "Our DFT code, HSEsol relaxation (8 atoms, 192 k-points, 5 steps): 92 s on 16 vCPUs (AMD EPYC)", "notes_on_the_results": {"notes": ["Its formation energy is from bcc V (space group Im-3m, ferromagnetic in the lowest state that our search found in HSEsol, unlike the real metal), graphite (space group P6_3/mmc) and black As (space group Cmce; HSEsol puts this form 19 meV per atom lower than grey As)."]}}, {"method": "PBE0", "program": "our DFT code", "values": {"formation energy": -0.633}, "magnetic_order": "none", "vCPU_hours": 2.7, "longest_run": "Our DFT code, PBE0 single point (8 atoms, 192 k-points, spin-polarised): 5.1 min on 16 vCPUs (AMD EPYC)", "notes_on_the_results": {"notes": ["Its formation energy is from bcc V (space group Im-3m, ferromagnetic in the lowest state that our search found in PBE0, unlike the real metal), graphite (space group P6_3/mmc) and grey As (space group R-3m)."]}}, {"method": "r²SCAN0", "program": "our DFT code", "values": {"formation energy": -0.638}, "magnetic_order": "none", "vCPU_hours": 2.4, "longest_run": "Our DFT code, r²SCAN0 single point (8 atoms, 192 k-points, spin-polarised): 4.4 min on 16 vCPUs (AMD EPYC)", "notes_on_the_results": {"notes": ["Its formation energy is from bcc V (space group Im-3m, ferromagnetic in the lowest state that our search found in r²SCAN0, unlike the real metal), graphite (space group P6_3/mmc) and grey As (space group R-3m)."]}}]}, "without_a_value": [{"methods": ["PBE+U in our DFT code"], "why": "It ran, and gave no value of this that we count."}, {"methods": ["AM05 in VASP"], "why": "It ran, and gave no value of this that we count. Its report says: Elemental C couldn't be calculated in AM05, so there is no formation energy."}]}